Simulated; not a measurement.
{"formula": "Ba2CaTeO6", "space_group": "Fm-3m", "property": "elastic stiffness", "method": {"name": "r²SCAN, from the stresses under strains of about 1% with the atoms relaxed, at 0 K", "program": "dft", "known_error": "In our tests of r²SCAN on semiconductors and insulators without moments, the bulk modulus was typically 6% from the measured one (167 crystals), and the shear modulus 4%, mostly too high (57)."}, "notes": ["The constants are the independent ones, in Voigt's notation.", "The first three moduli are a polycrystal's, as Hill's means of Reuss's and Voigt's bounds, and they give the sound speeds and the Debye temperature. The hydrostatic bulk modulus is a single crystal's, in the limit of zero pressure. The minimum conductivity is Cahill's estimate of what vibrations alone would carry in the same solid fully disordered, at high temperature, and isn't the crystal's.", "An elastically stable crystal can still have unstable vibrations.", "The values leave out spin–orbit coupling.", "The remaining notes are on the crystal's structure and ground state.", "The gap in r²SCAN is typically 20 to 30% too narrow, by our tests."], "structure": {"cell": {"a": 8.41}, "sites": [["Ba", "8c", 0.25, 0.25, 0.25], ["Ca", "4a", 0, 0, 0], ["Te", "4b", 0.5, 0.5, 0.5], ["O", "24e", 0.2705, 0, 0]], "relaxed_in": "r²SCAN", "starting_structure": "a calculated one from the Materials Project"}, "values": {"bulk_modulus_GPa": 118, "shear_modulus_GPa": 71.8, "young_modulus_GPa": 179, "poisson_ratio": 0.25, "elastically_stable": true, "elastic_constants_GPa": {"C11": 230, "C12": 61.7, "C44": 64.6}, "density_g_per_cm3": 6.01, "hydrostatic_bulk_modulus_GPa": 118, "bulk_modulus_bounds_GPa": [118, 118], "shear_modulus_bounds_GPa": [71.2, 72.4], "universal_anisotropy_index": 0.08, "bulk_over_shear_modulus": 1.64, "young_moduli_along_x_y_z_GPa": [204, 204, 204], "linear_compressibilities_along_x_y_z_per_TPa": [2.83, 2.83, 2.83], "longitudinal_sound_speed_km_per_s": 5.96, "transverse_sound_speed_km_per_s": 3.46, "mean_sound_speed_km_per_s": 3.83, "debye_temperature_K": 464, "minimum_lattice_thermal_conductivity_W_per_m_K": 1.2}, "measured": ["Measured: density 6.04 g/cm³ (perovskite-type, X-ray density)."], "ground_state": {"method": "r²SCAN", "program": "dft", "energy_above_hull_meV_per_atom": 0, "magnetic_order": "none"}, "run_times": {"this_property": ["r²SCAN relaxation in a fixed cell for the elastic constants, 2 runs (10 atoms, 5×5×5 k-mesh): 30 s (4 steps) and 60 s (6 steps) on 4 vCPUs (AMD EPYC)."]}}